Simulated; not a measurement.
{"formula": "Y3Mg3Ag2Au", "space_group": "P-62m", "property": "Mössbauer parameters", "of": {"nucleus": "197Au"}, "method": {"name": "r²SCAN", "program": "dft", "known_error": "Those of linear gold(I) were 11 to 38% too small, and those of square-planar gold(III) up to 1.9 mm/s off, most of all where the measured one is near zero."}, "notes": ["Spin–orbit coupling is left out, which can move the gradients at and beside Au. In our tests it moved some heavy elements' by next to nothing, and Bi's in Bi₂Se₃ by over half.", "The line was fitted to shifts from −1.47 to +2.45 mm/s, so one outside that range may be further off."], "values": {"sites": {"Au": {"isomer_shift_mm_per_s": null, "quadrupole_splitting_mm_per_s": 0.28, "Vzz_1e21_V_per_m2": 2.68, "asymmetry": 0, "Vzz_axis": "along c"}}}, "structure": {"cell": {"a": 7.569, "c": 4.215}, "sites": [["Y", "3f", 0.4083, 0, 0], ["Mg", "3g", 0.7578, 0, 0.5], ["Ag", "2d", "1/3", "2/3", 0.5], ["Au", "1a", 0, 0, 0]], "relaxed_in": "r²SCAN", "starting_structure": "a calculated one from the Open Quantum Materials Database"}, "ground_state": {"method": "r²SCAN", "program": "dft", "energy_above_hull_meV_per_atom": 11, "magnetic_order": "none"}, "notes_on_the_results": {"notes": ["The parameters are for atoms at rest. Velocities are for the γ ray of 77.3 keV. The splitting has the sign of eQVzz, for the ground level's tabulated quadrupole moment Q of +547 mb (Stone, IAEA, INDC(NDS)-0833, 2021).", "At Au the isomer shift comes out as +6.12 mm/s.", "By Löwdin's projections in the DFT code, Au's d orbitals hold 9.72 electrons, and dxy + dx²−y² − (dxz + dyz)/2 − dz² is −0.04, with z along the axis of Vzz. These counts move charge from anions to cations, so they compare only between sites with like neighbours, and to about 0.03 electron. A positive imbalance makes Vzz more positive, but uneven p orbitals, which aren't counted, often outweigh it.", "The isomer shift is against a source in Pt, from the density at the nucleus by a straight line that is fitted to the measured shifts of 12 sites. It misses those by nearly a fifth of their range, so the shift isn't given as a value."]}, "run_times": {"this_property": ["r²SCAN single point with electric field gradients (9 atoms, 2,299 k-points): 4.7 min on 4 vCPUs (Intel Xeon).", "r²SCAN single point with electric field gradients on a coarser k-mesh as a check (9 atoms, 1,215 k-points): 73 s on 4 vCPUs (Intel Xeon).", "r²SCAN single point (9 atoms, 588 k-points): 30 s on 4 vCPUs (AMD EPYC).", "Together these used 25 vCPU-minutes."]}}